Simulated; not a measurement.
{"formula": "Na3MnIn3S8", "space_group": "R-3m", "property": "effective masses", "method": {"name": "r²SCAN without spin–orbit coupling or phonons, as the bare bands' conductivity masses, averaged over each edge's carriers at 300 K", "program": "The DFT code and BoltzTraP2 26.3.1", "known_error": "We have no test on magnets, whose masses depend strongly on the functional."}, "notes": ["A carrier's mass is the harmonic mean over directions.", "The distance to the next band is the least at one k-point, among the states within 0.1 eV of the edge.", "The masses are averaged over magnetic domains.", "Spin–orbit coupling on its heavy atoms can change the masses markedly.", "The moments are held in their order, which a real crystal may have lost at 300 K. Another order, even of nearly the same energy, can halve or double a heavy mass.", "The remaining notes are on the crystal's structure and ground state.", "r²SCAN can choose the wrong magnetic order, or give one to a crystal that really has none."], "caution": "The crystal's structure or ground state is in some doubt; see the notes after the results.", "values": {"electron_mass_mₑ": 1.9, "electron_masses_by_direction_mₑ": {"in the ab plane": 1.6, "along c": 3.5}, "electron_density_of_states_mass_mₑ": 3.4, "effective_density_of_conduction_states_at_300_K_per_cm3": 1.5e+20, "distance_to_the_next_conduction_band_of_its_spin_eV": 0.18, "hole_mass_mₑ": 1.1, "hole_masses_by_direction_mₑ": {"in the ab plane": 0.78, "along c": 20}, "hole_density_of_states_mass_mₑ": 7.5, "effective_density_of_valence_states_at_300_K_per_cm3": 5.2e+20, "distance_to_the_next_valence_band_of_its_spin_eV": 0.0}, "structure": {"cell": {"a": 7.477, "c": 20.123}, "sites": [["Na", "9d", 0.5, 0, 0.5], ["Mn", "3a", 0, 0, 0], ["In", "9e", 0.5, 0, 0], ["S", "6c", 0, 0, 0.2603], ["S", "18h", 0.1533, 0.8467, 0.0684]], "relaxed_in": "r²SCAN", "starting_structure": "a calculated one from the Alexandria database"}, "ground_state": {"method": "r²SCAN", "program": "dft", "energy_above_hull_meV_per_atom": 35, "magnetic_order": "antiferromagnetic"}, "notes_on_the_results": {"notes": ["The magnetic cell is twice as large as the crystal's primitive cell. That folds the bands, so the next band can be the same one, brought from another wavevector.", "The remaining notes are on the crystal's structure and ground state.", "Without a U, the gap in r²SCAN of a compound with moments on an open d shell can be several times too narrow."]}, "run_times": {"this_property": ["r²SCAN single point with band energies, 7 runs (30 atoms, 64 k-points, spin-polarised): from 30 s (bands at 1 k-point) to 6.3 min (bands at 320 k-points) on 16 vCPUs, summing to 23 min.", "BoltzTraP2, band interpolation and Boltzmann transport (30 atoms, 26 bands, 749 irreducible k-points): 41 s on 4 vCPUs (AMD EPYC).", "Together these used 6.1 vCPU-hours."]}}